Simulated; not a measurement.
{"material": "amorphous Y₂₉Hf₂₈Al₂₅La₁₈ oxide", "nominal_atomic_percent": {"Al": 9.47, "Hf": 10.61, "La": 6.82, "O": 62.12, "Y": 10.98}, "how_its_cells_were_made": "The learned potential PET-MAD-S 1.6 cooled 6 melts of about 102 atoms (starting temperature 4200 to 4400 K) at 92 to 98 K/ps, with its pressure corrected to DFT's, to 45% of their starting temperature, and then to 300 K in a few ps. VASP, in r²SCAN+rVV10 without spin, then relaxed each glass's atoms and volume at 0 K. Springs kept the hot anions from pairing. So fast a quench leaves more disorder than a real glass has, and the composition may really crystallise or unmix.", "cell": "Number 2 of 6. One cell's values scatter about the glass's.", "atoms_in_the_cell": {"Al": 10, "Hf": 11, "La": 7, "O": 64, "Y": 11}, "structure": {"method": "A learned potential's quench, last relaxed in r²SCAN+rVV10 by our DFT code.", "cubic_cell_side_angstrom": 11.239, "positions_angstrom": {"Al": [[1.86, 0.63, 2.7], [4.8, 7.78, 0.01], [5.45, 3.44, 9.19], [1.05, 10.14, 6.97], [1.88, 2.41, 9.16], [2.87, 8.24, 5.9], [6.43, 2.51, 3.05], [6.72, 10.17, 7.17], [5.97, 8.05, 5.4], [9.16, 9.14, 1.22]], "Hf": [[4.67, 0.03, 4.54], [10.92, 7.01, 0.66], [7.76, 11.1, 2.78], [2.06, 7.84, 9.17], [11.14, 4.94, 9.48], [8.08, 6.8, 10.45], [3.25, 3.42, 3.48], [7.61, 10.59, 9.9], [0.88, 3.53, 1.15], [6.42, 5.33, 4.67], [0.67, 4.95, 6.38]], "La": [[9.6, 7.94, 7.65], [4.0, 10.94, 8.7], [3.92, 4.59, 6.76], [0.24, 10.93, 10.33], [8.19, 2.73, 10.84], [9.73, 3.0, 4.25], [4.47, 1.16, 0.62]], "O": [[11.13, 7.18, 2.62], [6.17, 4.0, 6.12], [0.86, 0.84, 4.1], [3.61, 1.8, 4.79], [0.49, 9.08, 8.28], [7.13, 4.11, 3.13], [6.06, 10.24, 3.38], [2.42, 0.01, 7.09], [1.97, 3.44, 7.69], [3.42, 11.0, 2.94], [10.12, 6.66, 9.93], [2.97, 1.38, 10.09], [5.41, 3.23, 10.94], [1.15, 11.07, 1.33], [4.89, 2.87, 2.31], [8.51, 2.6, 6.31], [1.48, 9.25, 5.51], [5.05, 5.08, 8.7], [7.22, 8.78, 6.31], [3.33, 8.41, 7.61], [9.17, 0.71, 9.94], [1.48, 7.34, 11.14], [6.27, 1.38, 4.36], [9.1, 9.45, 2.96], [8.83, 7.41, 1.07], [9.09, 0.67, 4.0], [10.94, 5.02, 0.38], [4.35, 9.28, 0.8], [8.0, 10.37, 0.79], [7.59, 5.03, 0.04], [4.48, 4.93, 3.99], [1.35, 6.02, 8.45], [6.56, 7.3, 3.9], [1.22, 3.5, 10.37], [6.36, 7.71, 10.54], [9.98, 8.43, 5.43], [2.32, 2.19, 2.0], [7.84, 0.11, 7.77], [10.91, 11.19, 6.51], [10.77, 9.11, 0.52], [4.91, 6.68, 1.36], [2.3, 6.52, 5.78], [10.56, 2.81, 2.0], [0.55, 1.33, 8.72], [8.32, 5.56, 5.29], [8.67, 8.89, 9.67], [4.66, 2.4, 7.98], [5.46, 6.59, 6.22], [11.05, 3.06, 6.18], [10.31, 5.52, 7.49], [2.29, 9.73, 10.11], [11.0, 5.48, 4.7], [4.41, 8.9, 5.06], [6.01, 0.48, 10.34], [2.05, 4.69, 2.29], [5.41, 11.12, 6.46], [7.14, 3.06, 8.74], [7.71, 6.47, 8.46], [6.05, 9.58, 8.66], [7.26, 1.59, 1.8], [3.87, 7.35, 9.89], [2.06, 3.93, 5.03], [9.74, 3.55, 9.11], [2.7, 8.03, 2.9]], "Y": [[4.8, 8.4, 2.79], [6.47, 1.91, 6.73], [5.53, 7.26, 8.41], [1.61, 1.76, 6.02], [2.13, 9.15, 1.11], [1.62, 6.34, 3.65], [8.26, 4.56, 7.4], [9.79, 1.51, 7.76], [9.33, 7.1, 3.98], [10.65, 10.35, 4.48], [5.76, 4.77, 1.22]]}}, "density": {"method": "The volume that VASP's r²SCAN+rVV10 gave after the learned potential's quench.", "known_error": "It was 4% from the measured density (root mean square) in 45 oxide glasses and dense films.", "g_per_cm3": 6.09}, "thermal_conductivity": {"method": "Calculated by the harmonic theory of Allen and Feldman, in r²SCAN+rVV10 without spin, by our plane-wave PAW DFT code. That relaxed the cell's atoms again at its volume, to 0.003 eV/Å, and found its force constants by perturbation theory, at 500 eV and Γ. They were interpolated to 4×4×4 wavevectors, with the long-ranged forces of the Born charges. A mode's diffusivity sums its couplings to the others by the heat flux, and we gave that sum's delta function a Gaussian's standard deviation of 1 meV, which is four spacings of the lower half of the modes. The modes have Bose–Einstein statistics, and the structure is frozen at every temperature. Anharmonicity, the long free paths of sound waves, any electrons' heat and a film's interfaces are left out.", "known_error": "It usually reads low, and it failed its check on films. For about 55 bulk oxide glasses at room temperature, it gave a median 0.8 of the measured value, and 0.65 to 1.1 for eight in ten. About a quarter of those were measured as diffusivities, which we multiplied by our own heat capacities. For 19 oxide and nitride films the median was 0.8 too, but that range was 0.5 to 1.6, and it predicted the changes between one laboratory's films no better than assuming none. In–Zn and In–Ga–Zn oxides read 0.45 to 0.75, and no oxide of Hf or Zr could be checked. Other temperatures are nearly unchecked, and the cold values can be much lower still, as Si₃N₄'s was at 100 K.", "cautions": ["Some of these results are doubtful; see the notes after them."], "at_300_k_w_per_m_k": 0.785, "along_x_y_and_z_at_300_k_w_per_m_k": [0.775, 0.774, 0.806], "by_temperature_w_per_m_k": {"100 K": 0.409, "150 K": 0.554, "200 K": 0.659, "250 K": 0.733, "300 K": 0.785, "400 K": 0.85, "500 K": 0.886, "600 K": 0.907}, "notes_on_the_results": {"cautions": ["In this cell, some interpolated modes away from Γ are imaginary, and are left out."]}}, "dielectric_response": {"method": "Perturbation theory in r²SCAN+rVV10 by our DFT code, on a shifted 2×2×2 mesh, with the ions' part from the harmonic modes at Γ. One soft mode can dominate that part in a cell.", "known_error": "These weren't themselves checked against measurements. In 356 oxide cells both constants were a median 2% above those of a method in VASP, whose static constant erred by about 25% against measured oxides. That one was 1.6 to 1.8 times too high for five of nine films with much La or Zr, and only 0.4 to 0.6 of the four highest measured constants, those of Nb₂O₅, SrTa₂O₆, LaLuO₃ and a bismuth borate.", "electronic_dielectric_constant": 3.75, "static_dielectric_constant": 22.0, "mean_born_charges_e": {"Al": 2.66, "Hf": 4.7, "La": 4.13, "O": -2.32, "Y": 3.72}}, "run_times": ["r²SCAN+rVV10 relaxation, perturbation theory with a field and Allen–Feldman sums in our DFT code (103 atoms): 758 s on 16 vCPUs (AMD EPYC)."]}